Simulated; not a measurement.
{"formula": "BaSeO3", "space_group": "P2_1/m", "property": "Bader charges", "method": {"name": "r²SCAN, with Bader's analysis of the density", "program": "our DFT code", "known_error": "In our tests on over 100 crystals, our DFT code's and VASP's mean charges of an element differed by 0.01 e in the median, and by about 0.3 e at most, in perchlorates, where our DFT code's match a calculation with all the electrons."}, "notes": ["A Bader charge is not an oxidation state: in a salt it's usually smaller, and in an alloy it also counts how the atoms share the space.", "Our own script averages the atoms' charges, and gives any maximum of the density on a bond between two like atoms of a non-metal or metalloid to those atoms.", "The remaining notes are on the crystal's structure and ground state.", "The gap in r²SCAN is typically 20 to 30% too narrow, by our tests."], "structure": {"cell": {"a": 4.709, "b": 5.66, "c": 6.865, "beta": 107.1}, "sites": [["Ba", "2e", 0.1567, 0.25, 0.2923], ["Se", "2e", 0.4321, 0.25, 0.8383], ["O", "2e", 0.8067, 0.25, 0.8812], ["O", "4f", 0.3236, 0.017, 0.677]], "relaxed_in": "r²SCAN", "starting_structure": "a calculated one from the Materials Project"}, "values": {"mean_charges_e": {"Ba": 1.67, "Se": 1.98, "O": -1.22}, "mean_basin_volumes_Å3": {"Ba": 24.2, "Se": 14.7, "O": 16.2}}, "ground_state": {"method": "r²SCAN", "program": "our DFT code", "energy_above_hull_meV_per_atom": 0, "magnetic_order": "none"}, "run_times": {"this_property": ["Our DFT code, r²SCAN single point with Bader charges (10 atoms, 216 k-points): 25 s on 4 vCPUs (Intel Xeon)."]}}